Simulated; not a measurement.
{"formula": "Ni10SnP3", "space_group": "P-3m1", "property": "electric field gradients and quadrupole couplings", "method": {"name": "r²SCAN", "program": "our DFT code", "known_error": "In our tests on 74 crystals, 83 quadrupole couplings of various elements lay typically 10% from the measured ones, and within 25% four times in five, though small ones can be far off."}, "notes": ["The gradients are for atoms at rest. Vzz is the tensor's principal value of largest size. A coupling is the size of eQVzz/h, for the isotope's tabulated quadrupole moment Q (Stone, IAEA, INDC(NDS)-0833, 2021). A site's number counts its element's sites in the structure's order.", "Spin–orbit coupling is left out, which can move the gradients at and beside Sn. In our tests it moved some heavy elements' by next to nothing, and Bi's in Bi₂Se₃ by over half."], "caution": "Some of these results are doubtful; see the notes after them.", "structure": {"cell": {"a": 7.604, "c": 9.535}, "sites": [["Ni", "2c", 0, 0, 0.1195], ["Ni", "2d", "1/3", "2/3", 0.116], ["Ni", "2d", "1/3", "2/3", 0.5962], ["Ni", "6g", 0.3385, 0, 0], ["Ni", "6i", 0.1373, 0.8627, 0.6989], ["Ni", "6i", 0.1887, 0.8113, 0.4276], ["Ni", "6i", 0.4909, 0.5091, 0.2595], ["Sn", "1b", 0, 0, 0.5], ["Sn", "2d", "1/3", "2/3", 0.8609], ["P", "3f", 0.5, 0, 0.5], ["P", "6i", 0.1643, 0.8357, 0.1908]], "relaxed_in": "r²SCAN", "starting_structure": "a measured one from the Crystallography Open Database"}, "values": {"sites": {"Ni1": {"Vzz_1e21_V_per_m2": -4.04, "asymmetry": 0.0, "Vzz_axis": "along c (towards a neighbouring Ni)", "isotope": "61Ni", "quadrupole_coupling_size_MHz": 15.8, "highest_NQR_line_MHz": 7.92}, "Ni2": {"Vzz_1e21_V_per_m2": 0.15, "asymmetry": 0.0, "Vzz_axis": "along c (towards a neighbouring Sn)", "isotope": "61Ni", "quadrupole_coupling_size_MHz": 0.607, "highest_NQR_line_MHz": 0.303}, "Ni3": {"Vzz_1e21_V_per_m2": 1.84, "asymmetry": 0.0, "Vzz_axis": "along c (towards a neighbouring Sn)", "isotope": "61Ni", "quadrupole_coupling_size_MHz": 7.19, "highest_NQR_line_MHz": 3.6}, "Ni4": {"Vzz_1e21_V_per_m2": 5.28, "asymmetry": 0.13, "Vzz_axis": "at 21° to its shortest bond (to P)", "isotope": "61Ni", "quadrupole_coupling_size_MHz": 20.7, "highest_NQR_line_MHz": 10.4}, "Ni5": {"Vzz_1e21_V_per_m2": -1.45, "asymmetry": 0.31, "Vzz_axis": "at 64° to its shortest bond (to P)", "isotope": "61Ni", "quadrupole_coupling_size_MHz": 5.68, "highest_NQR_line_MHz": 2.89}, "Ni6": {"Vzz_1e21_V_per_m2": 1.31, "asymmetry": 0.45, "Vzz_axis": "at right angles to c", "isotope": "61Ni", "quadrupole_coupling_size_MHz": 5.14, "highest_NQR_line_MHz": 2.66}, "Ni7": {"Vzz_1e21_V_per_m2": 2.43, "asymmetry": 0.09, "Vzz_axis": "along c (towards a neighbouring P)", "isotope": "61Ni", "quadrupole_coupling_size_MHz": 9.53, "highest_NQR_line_MHz": 4.77}, "Sn1": {"Vzz_1e21_V_per_m2": 6.09, "asymmetry": 0.0}, "Sn2": {"Vzz_1e21_V_per_m2": -13.4, "asymmetry": 0.0}, "P1": {"Vzz_1e21_V_per_m2": 3.75, "asymmetry": 0.75}, "P2": {"Vzz_1e21_V_per_m2": 1.19, "asymmetry": 0.6}}}, "ground_state": {"method": "r²SCAN", "program": "our DFT code", "energy_above_hull_meV_per_atom": 0, "magnetic_order": "none"}, "notes_on_the_results": {"notes": ["At Ni2, a coarser mesh of k-points changes the gradient by 12%.", "By Löwdin's projections, Ni1's d orbitals hold 8.91 electrons, and dxy + dx²−y² − (dxz + dyz)/2 − dz² is −0.08, with z along the axis of Vzz; Ni4's d orbitals hold 8.94 electrons, and dxy + dx²−y² − (dxz + dyz)/2 − dz² is +0.20, with z along the axis of Vzz; Ni7's d orbitals hold 8.93 electrons, and dxy + dx²−y² − (dxz + dyz)/2 − dz² is +0.05, with z along the axis of Vzz. These counts move charge from anions to cations, so they compare only between sites with like neighbours, and to about 0.03 electron. A positive imbalance makes Vzz more positive, but uneven p orbitals, which aren't counted, often outweigh it.", "The gradient at Ni1, Ni2, Ni3, Ni4, Ni5, Ni6 and Ni7 is less sure than the known error says. In our repeats of gradients over 0.3 × 10²¹ V/m² that passed our other checks, our DFT code's and VASP's sizes differed by over a quarter at 17 of 48 sites of Ni and 12 of 44 of Ir, against 4% of all others.", "At Sn1, Sn2, P1 and P2, a coarser mesh of k-points may change the gradient by up to a quarter, or by 0.04 × 10²¹ V/m² where it is small."]}, "run_times": {"this_property": ["Our DFT code, r²SCAN single point with electric field gradients, 2 runs (42 atoms): 55 s (144 k-points) and 63 s (288 k-points) on 16 vCPUs (AMD EPYC).", "Our DFT code, r²SCAN single point (42 atoms, 243 k-points): 84 s on 16 vCPUs (AMD EPYC).", "Together these used 54 vCPU-minutes."]}}